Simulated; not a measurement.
{"formula": "TiRuIrAl", "space_group": "F-43m", "property": "dielectric response", "method": {"name": "r²SCAN perturbation theory, at 0 K", "program": "dft", "known_error": "In our tests against measurements, in r²SCAN, electronic permittivities over 5, in transition metals' compounds, were typically 16% too high (12 crystals), and static ones over 40 were from 6 to 130% too high, the largest worst (8, mostly measured at room temperature)."}, "notes": ["In our tests on crystals that have gaps under 1.5 eV and no Pb or Bi, the electronic permittivity was up to 40% off.", "The indices and the reflectance, at normal incidence, hold well below the gap and above the vibrations, and the polarisability is by Clausius and Mossotti's relation.", "The listed frequencies are harmonic, at Γ and transverse, with each degenerate set given once. Stability away from Γ wasn't calculated.", "The static permittivity is for a cell that keeps its shape, so it leaves out any part from a piezoelectric strain.", "The values leave out spin–orbit coupling.", "The remaining notes are on the crystal's structure and ground state.", "In an intermetallic compound, boride, carbide or silicide of a transition metal, the gap in r²SCAN can be too wide as well as too narrow."], "caution": "Some of these results are doubtful; see the notes after them.", "values": {"static_permittivity": 49.0, "electronic_permittivity": 31.1, "ionic_permittivity": 18.0, "refractive_index": 5.57, "principal_refractive_indices": [5.574, 5.574, 5.574], "birefringence": 0.0, "reflectance_below_the_gap": 0.484, "electronic_polarisability_Å3_per_formula_unit": 12.1, "static_permittivity_tensor": [[49.0, 0, 0], [0, 49.0, 0], [0, 0, 49.0]], "electronic_permittivity_tensor": [[31.1, 0, 0], [0, 31.1, 0], [0, 0, 31.1]], "born_charges_e": [{"site": "Ti", "mean": 5.85}, {"site": "Ru", "mean": -4.61}, {"site": "Ir", "mean": -4.45}, {"site": "Al", "mean": 3.2}], "infrared_active_frequencies_cm-1": [218, 262, 329], "permittivity_that_each_adds": [1.49, 15.4, 1.13], "other_optical_frequencies_cm-1": [], "highest_polar_longitudinal_frequency_cm-1": 347}, "structure": {"cell": {"a": 6.061}, "sites": [["Ti", "4a", 0, 0, 0], ["Ru", "4c", 0.25, 0.25, 0.25], ["Ir", "4d", 0.75, 0.75, 0.75], ["Al", "4b", 0.5, 0.5, 0.5]], "relaxed_in": "r²SCAN", "starting_structure": "a calculated one from the Open Quantum Materials Database"}, "ground_state": {"method": "r²SCAN", "program": "dft", "energy_above_hull_meV_per_atom": 0, "magnetic_order": "none"}, "notes_on_the_results": {"notes": ["The k-mesh may be coarse for the vibrations. It wasn't refined further, since a small error in their forces would change the static permittivity by under 4%.", "The least direct gap is only 0.52 eV in r²SCAN, whose gaps are usually too narrow, so the electronic permittivity and the figures that grow with it may be too large. In our tests r²SCAN's ε∞ was 7% above measurement in GaAs, but 29% in Cu₂O, whose band edge has d states.", "Of the 18.0 that the ions add to the mean permittivity, 15.4 comes from the vibration at 262 cm⁻¹ (kinetic energy 66% Ti and 28% Ru) and 1.49 from that at 218 cm⁻¹ (46% Ir and 42% Ru). The polar vibrations' mean frequency, weighted by what each adds and taken over inverse squares, is 260 cm⁻¹.", "The lowest optical vibration's kinetic energy is 46% Ir and 42% Ru, and the highest one's 85% Al and 12% Ti."]}, "run_times": {"this_property": ["r²SCAN DFPT Γ-point phonons, permittivity and Born charges with their ground state (4 atoms, 9×9×9 k-mesh, 14×14×14 k-mesh for the density and further k-points of its own for the field's response): 41 s on 4 vCPUs (AMD EPYC)."]}}